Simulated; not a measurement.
{"formula": "Cu4O(SeO3)3", "space_group": "P-1", "property": "electronic permittivity and Born charges", "method": {"name": "HSE06 perturbation theory, with the ions held, on the structure from r²SCAN, in its magnetic order", "program": "dft", "known_error": "In our tests of HSE06 on 15 magnetic insulators, beside four in which it gave no value or didn't finish, the electronic permittivity was typically 6% from the measured one, and no crystal's mean error was much over 10%, except in two compounds of Eu, whose values were 20 and 51% too high."}, "notes": ["The indices and the reflectance, at normal incidence, hold well below the gap and above the vibrations, and the polarisability is by Clausius and Mossotti's relation. A single permittivity is a mean over directions, and the single index and the reflectance follow from the mean electronic permittivity. The principal indices are listed lowest first, and the birefringence is their spread.", "Tensors have x along a and y in the plane of a and b, and a Born tensor is that of the atom at its site's listed position, with a row for each direction of the field. An element's sites are numbered in the structure's order.", "The structure's stability wasn't tested in HSE06.", "The remaining notes are on the crystal's structure and ground state.", "r²SCAN can choose the wrong magnetic order, or give one to a crystal that really has none."], "caution": "Some of these results are doubtful; see the notes after them.", "values": {"electronic_permittivity": 3.41, "refractive_index": 1.85, "principal_refractive_indices": [1.817, 1.832, 1.89], "birefringence": 0.073, "reflectance_below_the_gap": 0.088, "electronic_polarisability_Å3_per_formula_unit": 25.9, "electronic_permittivity_tensor": [[3.4, 0.04, 0.08], [0.04, 3.38, 0.11], [0.08, 0.11, 3.45]], "born_charges_e": [{"site": "Cu1", "mean": 2.03, "tensor": [[2.19, -0.17, 0.03], [0.25, 1.33, 0.15], [0.23, 0.19, 2.58]]}, {"site": "Cu2", "mean": 2.08, "tensor": [[1.72, -0.08, 0.29], [-0.13, 2.57, -0.28], [-0.27, 0.05, 1.94]]}, {"site": "Cu3", "mean": 1.85, "tensor": [[2.09, -0.02, -0.24], [0.14, 1.82, 0.4], [-0.16, 0.26, 1.65]]}, {"site": "Cu4", "mean": 2.24, "tensor": [[2.68, -0.06, 0.17], [-0.01, 2.07, 0.25], [-0.11, -0.08, 1.96]]}, {"site": "Se1", "mean": 2.54, "tensor": [[2.65, 0.79, -0.29], [0.59, 2.06, 0.41], [0.19, 0.95, 2.92]]}, {"site": "Se2", "mean": 2.77, "tensor": [[1.97, -0.59, -0.01], [-0.82, 3.44, 0.24], [0.14, -0.11, 2.91]]}, {"site": "Se3", "mean": 2.55, "tensor": [[2.25, 0.7, 0.65], [0.31, 2.66, -0.44], [0.76, -0.56, 2.74]]}, {"site": "O1", "mean": -1.65, "tensor": [[-0.97, 0.07, -0.27], [0.05, -1.73, -0.39], [-0.18, -1.29, -2.25]]}, {"site": "O2", "mean": -1.48, "tensor": [[-1.39, 0.06, -0.23], [-0.1, -1.49, -0.21], [-0.15, -0.14, -1.55]]}, {"site": "O3", "mean": -1.57, "tensor": [[-1.8, 0.09, -0.83], [-0.45, -1.04, -0.5], [-0.8, -0.06, -1.86]]}, {"site": "O4", "mean": -1.72, "tensor": [[-1.79, 0.32, 0.04], [1.23, -2.56, 0.08], [0.04, 0.16, -0.82]]}, {"site": "O5", "mean": -1.62, "tensor": [[-1.35, 0.48, -0.13], [0.02, -1.71, 0.67], [0.4, 0.98, -1.81]]}, {"site": "O6", "mean": -1.59, "tensor": [[-2.05, -0.83, 0.78], [-0.36, -1.2, 0.14], [0.46, 0.37, -1.53]]}, {"site": "O7", "mean": -1.61, "tensor": [[-2.23, 0.22, -0.06], [0.16, -0.79, 0.05], [-0.87, 0.28, -1.8]]}, {"site": "O8", "mean": -1.5, "tensor": [[-1.06, -0.03, 0.18], [-0.33, -1.43, 1.03], [0.52, 0.46, -2.01]]}, {"site": "O9", "mean": -1.68, "tensor": [[-1.43, -0.01, 0.23], [-0.39, -2.0, -0.85], [-0.21, -1.03, -1.61]]}, {"site": "O10", "mean": -1.65, "tensor": [[-1.49, -0.91, -0.3], [-0.17, -2.0, -0.75], [0.03, -0.44, -1.47]]}]}, "structure": {"cell": {"a": 8.012, "b": 8.182, "c": 8.357, "alpha": 77.81, "beta": 65.6, "gamma": 81.49}, "sites": [["Cu", "2i", 0.0162, 0.3718, 0.1737], ["Cu", "2i", 0.1067, 0.1622, 0.4807], ["Cu", "2i", 0.1799, 0.5493, 0.3901], ["Cu", "2i", 0.4119, 0.4441, 0.7324], ["Se", "2i", 0.1025, 0.2081, 0.8315], ["Se", "2i", 0.3362, 0.8125, 0.5294], ["Se", "2i", 0.4464, 0.2808, 0.1175], ["O", "2i", 0.0171, 0.6424, 0.0421], ["O", "2i", 0.0298, 0.3853, 0.3956], ["O", "2i", 0.0379, 0.7926, 0.2741], ["O", "2i", 0.1296, 0.9215, 0.5729], ["O", "2i", 0.2602, 0.6542, 0.7115], ["O", "2i", 0.2774, 0.3191, 0.6622], ["O", "2i", 0.2842, 0.3321, 0.0296], ["O", "2i", 0.3497, 0.1322, 0.2927], ["O", "2i", 0.3576, 0.7063, 0.3631], ["O", "2i", 0.4111, 0.4577, 0.2181]], "relaxed_in": "r²SCAN", "starting_structure": "a calculated one from the Materials Project"}, "ground_state": {"method": "r²SCAN", "program": "dft", "energy_above_hull_meV_per_atom": 0, "magnetic_order": "antiferromagnetic"}, "notes_on_the_results": {"notes": ["Where the gap without exact exchange is narrow or closed, as it is here, HSE06's electronic permittivity can be far off.", "The remaining notes are on the crystal's structure and ground state.", "Without a U, the gap in r²SCAN of a compound with moments on an open d shell can be several times too narrow."]}, "run_times": {"this_property": ["HSE06 single point (68 atoms, 12 k-points, spin-polarised): 9.2 min on 16 vCPUs (AMD EPYC).", "HSE06 DFPT permittivity and Born charges with their ground state (68 atoms, 12 k-points, further k-points of its own for the field's response, spin-polarised): 1.9 h on 32 vCPUs (Intel Xeon).", "Together these used 64 vCPU-hours."]}}